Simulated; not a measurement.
{"film": "amorphous Ga₂O₃", "defect": "none", "method": "Plane-wave PAW DFT in VASP 6.6.1, with the potentials In_d, Ga_d_GW, Zn, O and H, at 450 eV, in a periodic amorphous cell of about 72 metal atoms, made self-consistent at the one k-point (¼, ¼, ¼). Each run begins with a rough one in PBEsol, which in a charged cell gives a BRMIX warning, as it starts from neutral atoms. Every run is a single point at a structure that r²SCAN relaxed in our DFT code, in a cell that a learned potential had quenched. The O K edge is the absorption of X-rays by one O's 1s electron, in the dipole approximation, as the mean of three polarisations. The cell is made self-consistent, without spin, with a whole 1s electron or half of one taken from that O and from the cell, in the meta-GGA r²SCAN or LAK. With that density held, the empty levels are found at four special k-points. A line's energy is its level, plus the cost in total energy of the whole hole in the same functional, plus one constant for each method, which puts crystalline ZnO's highest peak at 537.6 eV, the median of seven published spectra, which span 1.1 eV. Lines are Gaussians, 1 eV wide at half height, and there are no vibrations or excitations of a second electron. Everything is for 528 to 548 eV. The edge is where the cross-section first reaches 0.25 Mb, the mean energy is weighted by it, and a peak is a maximum that stands out by 3% of the highest. An initial-state shift is the depth of r²SCAN's 1s level with no hole, less the mean in the perfect cell. The O were drawn at random. In, Ga and Zn count as bonded to O within 2.65, 2.35 and 2.5 Å, and to H within 2.45, 2.2 and 2.25, and H to O within 1.3.", "film's_making": "The film is modelled by 8 cubic, periodic and stoichiometric cells of 180 atoms, with no surface and no hydrogen of their own. A learned potential cooled each from a melt, at 10 K/ps from 1,900 to 700 K, at no pressure. r²SCAN relaxed the cells to zero pressure, though a cube keeps a shear stress of about 1 GPa, and aged them: it put a vacancy (neutral, and +2) or a proton at each O, or a hydride beside each metal atom, relaxed, undid that and relaxed again, and kept any form that was over 0.04 eV lower with no O–O or metal–metal bond. A wider search can still find lower ones. A sputtered or ALD film isn't made so, and its structure may differ.", "known_errors": "At three sites in r²SCAN with a whole hole, a 3×3×3 mesh in place of the four k-points changed the cross-section by 1% on average, and moved the edge and peaks by at most 0.1 eV, though a faint peak can come or go. No larger cell was tried, and no second code has repeated a spectrum.", "lab_check": "Six measured peaks of crystalline β-Ga₂O₃, In₂O₃ and Mg(OH)₂ were compared with our nearest ones. On the scale that we had fixed beforehand, from the highest peaks of ZnO and MgO, r²SCAN's with a whole hole were 1.0 eV off on average, or 30% of the peaks' spacing, which misses our bar of 15%. That matched different peaks of MgO, so after seeing the spectra we set the scale here on ZnO alone. On it the miss is 0.5 eV (15%) with a whole hole in either functional, which is no fresh test. Half a hole does as well on the oxides, but gives no separate first peak in the hydroxide. The heights weren't checked, and we found no measured spectrum of a film like these or of a defect.", "series": "O K edges: perfect cells of amorphous Ga₂O₃", "cell": {"name": "cell 8", "atoms": "Ga72 O108", "side_Å": 12.96, "film's_density_g/cm³": 5.26}, "atoms": [{"O": "atom 89", "neighbours_(and_how_many_O_each_metal_has)": "Ga at 1.90 Å (5 O), Ga at 1.90 Å (5 O), Ga at 1.95 Å (6 O)", "initial-state_shift_in_r²SCAN_eV": -0.47, "cross-section_in_Mb_at_every_0.5_eV_from_528_eV": {"r²SCAN, whole hole": "0.00 0.00 0.00 0.00 0.00 0.00 0.00 0.03 0.11 0.32 0.65 1.02 1.17 1.07 0.90 0.64 0.52 0.54 0.56 0.52 0.52 0.57 0.58 0.60 0.70 0.84 0.87 0.80 0.73 0.63 0.53 0.50 0.50 0.53 0.54 0.50 0.43 0.36 0.34 0.33 0.32"}, "peaks_in_eV_(and_Mb)": {"r²SCAN, whole hole": "533.9 (1.17), 536.9 (0.56), 540.8 (0.88), 544.8 (0.54)", "r²SCAN, half a hole": "534.7 (1.21), 541.7 (1.02), 544.6 (0.72)", "LAK, whole hole": "533.9 (1.12), 540.8 (0.83)"}, "edge_eV": {"r²SCAN, whole hole": 532.36, "r²SCAN, half a hole": 532.47, "LAK, whole hole": 532.31}, "mean_energy_eV": {"r²SCAN, whole hole": 539.24, "r²SCAN, half a hole": 539.65, "LAK, whole hole": 539.23}}, {"O": "atom 102", "neighbours_(and_how_many_O_each_metal_has)": "Ga at 1.86 Å (4 O), Ga at 1.92 Å (5 O), Ga at 1.98 Å (6 O)", "initial-state_shift_in_r²SCAN_eV": -0.8, "cross-section_in_Mb_at_every_0.5_eV_from_528_eV": {"r²SCAN, whole hole": "0.00 0.00 0.00 0.00 0.00 0.00 0.02 0.07 0.15 0.33 0.64 1.00 1.25 1.15 0.79 0.58 0.49 0.49 0.55 0.56 0.58 0.70 0.79 0.80 0.87 0.90 0.80 0.76 0.70 0.65 0.57 0.48 0.43 0.39 0.36 0.34 0.34 0.34 0.35 0.36 0.35"}, "peaks_in_eV_(and_Mb)": {"r²SCAN, whole hole": "534.1 (1.26), 540.3 (0.91)", "r²SCAN, half a hole": "534.5 (1.31), 541.1 (1.12)", "LAK, whole hole": "534.1 (1.24), 540.2 (0.87)"}, "edge_eV": {"r²SCAN, whole hole": 532.31, "r²SCAN, half a hole": 532.45, "LAK, whole hole": 532.28}, "mean_energy_eV": {"r²SCAN, whole hole": 539.03, "r²SCAN, half a hole": 539.51, "LAK, whole hole": 539.02}}, {"O": "atom 155", "neighbours_(and_how_many_O_each_metal_has)": "Ga at 1.86 Å (4 O), Ga at 1.90 Å (5 O), Ga at 2.02 Å (6 O)", "initial-state_shift_in_r²SCAN_eV": 0.05, "cross-section_in_Mb_at_every_0.5_eV_from_528_eV": {"r²SCAN, whole hole": "0.00 0.00 0.00 0.00 0.00 0.00 0.00 0.01 0.05 0.14 0.31 0.53 0.75 1.00 1.20 1.14 0.93 0.91 0.97 1.05 1.18 1.09 0.86 0.68 0.63 0.60 0.50 0.44 0.37 0.31 0.28 0.26 0.26 0.29 0.33 0.34 0.31 0.28 0.28 0.30 0.31"}, "peaks_in_eV_(and_Mb)": {"r²SCAN, whole hole": "535.1 (1.21), 538.1 (1.19), 545.3 (0.34)", "r²SCAN, half a hole": "536.3 (1.03), 538.3 (1.48), 545.0 (0.43)", "LAK, whole hole": "535.2 (1.17), 538.0 (1.13), 545.3 (0.34)"}, "edge_eV": {"r²SCAN, whole hole": 532.84, "r²SCAN, half a hole": 532.97, "LAK, whole hole": 532.81}, "mean_energy_eV": {"r²SCAN, whole hole": 538.6, "r²SCAN, half a hole": 539.13, "LAK, whole hole": 538.6}}, {"O": "atom 119", "neighbours_(and_how_many_O_each_metal_has)": "Ga at 1.84 Å (4 O), Ga at 1.94 Å (6 O), Ga at 2.02 Å (6 O), Ga at 2.22 Å (5 O)", "initial-state_shift_in_r²SCAN_eV": -0.12, "cross-section_in_Mb_at_every_0.5_eV_from_528_eV": {"r²SCAN, whole hole": "0.00 0.00 0.00 0.00 0.00 0.00 0.00 0.01 0.03 0.09 0.21 0.40 0.60 0.86 1.24 1.48 1.16 0.73 0.67 0.72 0.66 0.62 0.72 0.81 0.83 0.78 0.72 0.70 0.72 0.69 0.66 0.63 0.56 0.46 0.35 0.29 0.25 0.23 0.23 0.25 0.28"}, "peaks_in_eV_(and_Mb)": {"r²SCAN, whole hole": "535.5 (1.48), 537.5 (0.72), 539.9 (0.83)", "r²SCAN, half a hole": "535.7 (1.42), 539.9 (1.00), 543.2 (0.92)", "LAK, whole hole": "535.4 (1.44), 539.8 (0.78)"}, "edge_eV": {"r²SCAN, whole hole": 533.11, "r²SCAN, half a hole": 533.26, "LAK, whole hole": 533.08}, "mean_energy_eV": {"r²SCAN, whole hole": 539.2, "r²SCAN, half a hole": 539.74, "LAK, whole hole": 539.21}}, {"O": "atom 80", "neighbours_(and_how_many_O_each_metal_has)": "Ga at 1.86 Å (5 O), Ga at 1.86 Å (4 O), Ga at 1.89 Å (5 O)", "initial-state_shift_in_r²SCAN_eV": -0.28, "cross-section_in_Mb_at_every_0.5_eV_from_528_eV": {"r²SCAN, whole hole": "0.00 0.00 0.00 0.00 0.00 0.00 0.00 0.01 0.03 0.10 0.26 0.57 0.96 1.19 1.07 0.81 0.67 0.68 0.88 1.00 0.85 0.65 0.63 0.78 0.85 0.81 0.72 0.56 0.45 0.42 0.39 0.36 0.38 0.39 0.37 0.38 0.40 0.38 0.37 0.38 0.43"}, "peaks_in_eV_(and_Mb)": {"r²SCAN, whole hole": "534.5 (1.20), 537.4 (1.00), 539.9 (0.85)", "r²SCAN, half a hole": "535.1 (1.04), 537.7 (1.06), 540.6 (1.00)", "LAK, whole hole": "534.6 (1.18), 537.3 (0.98), 539.9 (0.80)"}, "edge_eV": {"r²SCAN, whole hole": 532.98, "r²SCAN, half a hole": 533.09, "LAK, whole hole": 532.95}, "mean_energy_eV": {"r²SCAN, whole hole": 539.15, "r²SCAN, half a hole": 539.63, "LAK, whole hole": 539.12}}, {"O": "atom 167", "neighbours_(and_how_many_O_each_metal_has)": "Ga at 1.85 Å (4 O), Ga at 1.88 Å (5 O), Ga at 2.01 Å (5 O)", "initial-state_shift_in_r²SCAN_eV": -0.08, "cross-section_in_Mb_at_every_0.5_eV_from_528_eV": {"r²SCAN, whole hole": "0.00 0.00 0.00 0.00 0.00 0.00 0.00 0.00 0.02 0.07 0.18 0.43 0.90 1.38 1.51 1.32 1.15 1.02 0.77 0.66 0.72 0.73 0.70 0.75 0.77 0.66 0.49 0.37 0.31 0.29 0.29 0.31 0.31 0.32 0.33 0.33 0.29 0.27 0.28 0.32 0.36"}, "peaks_in_eV_(and_Mb)": {"r²SCAN, whole hole": "534.9 (1.52), 539.8 (0.78), 545.1 (0.33)", "r²SCAN, half a hole": "536.0 (1.56), 539.8 (1.09)", "LAK, whole hole": "534.9 (1.46), 538.1 (0.70), 539.8 (0.74), 545.2 (0.33)"}, "edge_eV": {"r²SCAN, whole hole": 533.18, "r²SCAN, half a hole": 533.34, "LAK, whole hole": 533.11}, "mean_energy_eV": {"r²SCAN, whole hole": 538.55, "r²SCAN, half a hole": 539.06, "LAK, whole hole": 538.51}}, {"O": "atom 129", "neighbours_(and_how_many_O_each_metal_has)": "Ga at 1.85 Å (4 O), Ga at 1.92 Å (5 O), Ga at 1.95 Å (5 O)", "initial-state_shift_in_r²SCAN_eV": -0.19, "cross-section_in_Mb_at_every_0.5_eV_from_528_eV": {"r²SCAN, whole hole": "0.00 0.00 0.00 0.00 0.00 0.00 0.00 0.01 0.05 0.16 0.41 0.70 0.94 1.06 1.13 1.18 1.14 1.00 0.81 0.66 0.57 0.52 0.51 0.58 0.68 0.64 0.53 0.51 0.60 0.62 0.54 0.49 0.44 0.40 0.36 0.35 0.35 0.34 0.34 0.32 0.31"}, "peaks_in_eV_(and_Mb)": {"r²SCAN, whole hole": "535.5 (1.18), 540.1 (0.68), 542.3 (0.63)", "r²SCAN, half a hole": "536.1 (1.36), 539.9 (0.86), 542.2 (0.80)", "LAK, whole hole": "535.5 (1.20), 540.1 (0.63), 542.3 (0.65)"}, "edge_eV": {"r²SCAN, whole hole": 532.71, "r²SCAN, half a hole": 532.81, "LAK, whole hole": 532.64}, "mean_energy_eV": {"r²SCAN, whole hole": 538.91, "r²SCAN, half a hole": 539.39, "LAK, whole hole": 538.89}}, {"O": "atom 149", "neighbours_(and_how_many_O_each_metal_has)": "Ga at 1.83 Å (4 O), Ga at 1.85 Å (4 O), Ga at 1.85 Å (4 O)", "initial-state_shift_in_r²SCAN_eV": 0.47, "cross-section_in_Mb_at_every_0.5_eV_from_528_eV": {"r²SCAN, whole hole": "0.00 0.00 0.00 0.00 0.00 0.00 0.00 0.00 0.00 0.02 0.08 0.23 0.51 0.94 1.27 1.23 1.02 0.93 1.01 1.13 1.04 0.96 0.95 0.90 0.78 0.60 0.49 0.41 0.38 0.36 0.34 0.34 0.34 0.32 0.32 0.33 0.36 0.37 0.36 0.36 0.35"}, "peaks_in_eV_(and_Mb)": {"r²SCAN, whole hole": "535.2 (1.30), 537.5 (1.13)", "r²SCAN, half a hole": "535.5 (1.08), 537.5 (1.26), 539.5 (1.25), 545.9 (0.45)", "LAK, whole hole": "535.2 (1.25), 537.2 (1.10)"}, "edge_eV": {"r²SCAN, whole hole": 533.55, "r²SCAN, half a hole": 533.78, "LAK, whole hole": 533.52}, "mean_energy_eV": {"r²SCAN, whole hole": 539.07, "r²SCAN, half a hole": 539.64, "LAK, whole hole": 539.04}}], "mean_spectrum_of_those_atoms": {"cross-section_in_Mb_at_every_0.5_eV_from_528_eV": {"r²SCAN, whole hole": "0.00 0.00 0.00 0.00 0.00 0.00 0.00 0.02 0.06 0.15 0.34 0.61 0.89 1.08 1.14 1.05 0.88 0.79 0.78 0.79 0.77 0.73 0.72 0.74 0.76 0.73 0.64 0.57 0.53 0.50 0.45 0.42 0.40 0.39 0.37 0.36 0.34 0.32 0.32 0.33 0.34", "r²SCAN, half a hole": "0.00 0.00 0.00 0.00 0.00 0.00 0.01 0.03 0.07 0.15 0.27 0.44 0.65 0.87 1.02 1.07 1.04 0.95 0.88 0.88 0.89 0.88 0.88 0.94 0.96 0.91 0.83 0.77 0.72 0.66 0.60 0.56 0.53 0.50 0.47 0.44 0.41 0.39 0.38 0.39 0.40", "LAK, whole hole": "0.00 0.00 0.00 0.00 0.00 0.00 0.00 0.02 0.06 0.17 0.35 0.60 0.86 1.05 1.11 1.04 0.90 0.80 0.76 0.74 0.71 0.68 0.67 0.70 0.72 0.69 0.61 0.55 0.52 0.49 0.45 0.42 0.40 0.38 0.36 0.35 0.34 0.32 0.31 0.32 0.33"}, "peaks_in_eV_(and_Mb)": {"r²SCAN, whole hole": "534.9 (1.14), 540.0 (0.76)", "r²SCAN, half a hole": "535.5 (1.07), 539.8 (0.96)", "LAK, whole hole": "534.9 (1.11), 540.0 (0.72)"}, "edge_eV": {"r²SCAN, whole hole": 532.79, "r²SCAN, half a hole": 532.93, "LAK, whole hole": 532.75}, "mean_energy_eV": {"r²SCAN, whole hole": 538.97, "r²SCAN, half a hole": 539.47, "LAK, whole hole": 538.96}}, "run_times": ["r²SCAN ground state, with core levels and field gradients, in VASP (180 atoms): 736 s on 16 vCPUs (AMD EPYC).", "r²SCAN single point with a core hole, and its absorption at that density, in VASP, 8 runs (180 atoms): 1,539 to 2,723 s each on 16 vCPUs (AMD EPYC, Intel Xeon).", "r²SCAN single point with half a core hole, and its absorption at that density, in VASP, 8 runs (180 atoms): 1,443 to 3,667 s each on 16 vCPUs (AMD EPYC, Intel Xeon).", "LAK single point with a core hole, and its absorption at that density, in VASP, 8 runs (180 atoms): 1,485 to 3,090 s each on 16 vCPUs (AMD EPYC, Intel Xeon).", "LAK ground state, with core levels and field gradients, in VASP (180 atoms): 647 s on 16 vCPUs (Intel Xeon)."]}